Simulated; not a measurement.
{"formula": "Sr2Rh3Ir", "space_group": "R-3m", "property": "orbital make-up of the electronic states", "method": {"name": "r²SCAN, with Löwdin's projections of the states", "program": "our DFT code", "known_error": "In our tests on 61 crystals, our DFT code and VASP agreed within 0.05 eV on a centre and 1 point on a share nine times in ten, but another choice of orbitals often changes a share by 10 to 60% of itself, and typically moves a centre by 0.1 eV, or by 0.3 for an early metal's d and 0.7 for a metal's p."}, "notes": ["Our DFT code projects the states on free atoms' orbitals, made orthogonal by Löwdin's method, and our own script averages over energy, so counts and shares are approximate.", "A shell's centre is the mean energy of the middle 80% of its filled states, over all its element's atoms, and its marks are the means around their 10% and 90% points. Its count includes its share of the bonds, so a formally empty shell has one too.", "Energies are from the Fermi level, and states are counted down to −12 eV. A shell may have gaps between its marks, so its centre is a mean and needn't be a level. Weight in a distant band can pull a mark far out, and the centre too.", "Densities of states are of both spins, and are converged to about 5%, except beside narrow peaks and in dips. Those at the Fermi level are averaged over about 0.1 eV, so beside a steep edge they take in its tail.", "The rest of the states lies in shells that aren't named, such as most elements' outer s, or in no orbital, as between the atoms. Most metals' empty p shells aren't projected on, so their neighbours' counts and shares take in part of that weight.", "The empty d shell of Sr is projected on for the shares, and not for the counts.", "The d shell of Sr is wide enough to take in part of the neighbours' states, so its weight at the Fermi level can be too high.", "These states are calculated without spin–orbit coupling, which would split Ir 5d.", "The remaining notes are on the crystal's structure and ground state.", "The magnetic orders were compared without spin–orbit coupling, which is strong on Ir, and can change which is lowest."], "caution": "The crystal's structure or ground state is in some doubt; see the notes after the results.", "values": {"filled_shells": {"Rh 4d": {"electrons_per_atom": 8.5, "centre_eV": -1.99, "lower_mark_eV": -3.8, "upper_mark_eV": -0.5}, "Ir 5d": {"electrons_per_atom": 8.1, "centre_eV": -2.33, "lower_mark_eV": -4.0, "upper_mark_eV": -0.4}}, "states_at_the_fermi_level_per_eV_per_atom": 0.78, "mean_states_per_eV_per_atom_in_ranges_from_the_fermi_level": {"−1.5 to 0 eV": 1.53, "−0.3 to 0 eV": 1.09, "0 to 0.3 eV": 0.72, "0 to 1.5 eV": 0.54}, "shares_at_the_fermi_level_percent": {"Rh 4d": 63, "Ir 5d": 25, "Sr 4d": 6, "the rest": 6}, "states_at_the_fermi_level_per_eV_per_atom_of_its_element": {"Sr 4d": 0.14, "Rh 4d": 0.98, "Ir 5d": 1.17}}, "structure": {"cell": {"a": 5.49, "c": 13.092}, "sites": [["Sr", "6c", 0, 0, 0.3744], ["Rh", "9d", 0.5, 0, 0.5], ["Ir", "3a", 0, 0, 0]], "relaxed_in": "r²SCAN", "starting_structure": "a calculated one from the Alexandria database"}, "ground_state": {"method": "r²SCAN", "program": "our DFT code", "energy_above_hull_meV_per_atom": 7, "magnetic_order": "ferromagnetic", "kind_of_order_is_decided_in_this_method": false}, "notes_on_the_results": {"notes": ["Within 1.5 eV of the Fermi level the density of states, per eV and atom and averaged over about 0.1 eV, is highest (2.30) at −0.60 eV. Within 1.5 eV of the Fermi level it is lowest (0.35) at +0.95 eV.", "The remaining notes are on the crystal's structure and ground state.", "The magnetic order is undecided, since the lowest states are too close to rank with confidence. DFT often gives a metal weak moments that the real one lacks, so this one's may not be real.", "Spin–orbit coupling takes the ground state's largest spin moment from 0.35 to 0.24 μB."]}, "run_times": {"this_property": ["Our DFT code, r²SCAN single point with density of states, 2 runs (6 atoms, 8×8×8 k-mesh, 15×15×15 k-mesh for the density of states, spin-polarised): 40 to 47 s each on 16 vCPUs (AMD EPYC).", "Of these, the runs added for the analysis of the shells (methods run: r²SCAN) used 13 vCPU-minutes.", "Of these, the runs added for the analysis of the Fermi level (methods run: r²SCAN) used 11 vCPU-minutes.", "A calculation may also rest on runs that weren't added for it."]}}